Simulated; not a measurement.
{"formula": "FeN2", "space_group": "Pnnm", "property": "Raman spectrum", "method": {"name": "harmonic modes at Γ, from force constants by displacements in r²SCAN", "program": "The DFT code, with our own scripts for the modes and their symmetries", "known_error": "In our tests on 8 metals, half of 23 measured Raman lines were met within 2.1%, but three were 13 to 15% off."}, "notes": ["Only a few kinds of bond are examined in naming a mode's motion, so it may also stretch others.", "The lines' areas aren't calculated.", "Scattering by magnons is left out.", "The k-points can move a metal's low modes far: in our tests a denser mesh raised one by half in one metal, and made a large imaginary one real in another.", "The remaining notes are on the crystal's structure and ground state.", "A non-collinear magnetic order, of which none was calculated, may be lower.", "r²SCAN can give a metal moments that are too large, or that the real one lacks, and can choose the wrong order."], "caution": "Some of these results are doubtful; see the notes after them.", "values": {"lines_allowed_by_symmetry": 6, "strongest_line_cm-1": null, "strongest_line_percent_of_area": null, "strongest_line_efficiency_1e-9_per_cm_per_sr": null, "total_efficiency_1e-9_per_cm_per_sr": null, "lines": [{"frequency_cm-1": 503, "symmetry": "B2g", "kinetic_energy_and_motion": "N 100%; turns N₂ groups"}, {"frequency_cm-1": 512, "symmetry": "B3g", "kinetic_energy_and_motion": "N 100%; turns N₂ groups"}, {"frequency_cm-1": 656, "symmetry": "B1g", "kinetic_energy_and_motion": "N 100%; turns N₂ groups"}, {"frequency_cm-1": 671, "symmetry": "Ag", "kinetic_energy_and_motion": "N 100%; turns N₂ groups"}, {"frequency_cm-1": 1011, "symmetry": "Ag", "kinetic_energy_and_motion": "N 100%; stretches N–N"}, {"frequency_cm-1": 1049, "symmetry": "B1g", "kinetic_energy_and_motion": "N 100%; stretches N–N"}], "optical_modes_by_where_symmetry_allows_them": {"Raman": "2Ag + 2B1g + B2g + B3g", "infrared": "B1u + 3B2u + 3B3u", "neither Raman nor infrared": "2Au"}}, "structure": {"cell": {"a": 3.749, "b": 4.604, "c": 2.798}, "sites": [["Fe", "2a", 0, 0, 0], ["N", "4g", 0.1386, 0.4101, 0]], "relaxed_in": "r²SCAN", "starting_structure": "a calculated one from the Open Quantum Materials Database"}, "ground_state": {"method": "r²SCAN", "program": "dft", "energy_above_hull_meV_per_atom": 269, "magnetic_order": "ferromagnetic"}, "notes_on_the_results": {"notes": ["In r²SCAN the crystal has no gap, so any laser would be in resonance.", "A separate calculation of its harmonic spectrum, by frozen waves, found no imaginary mode at its own wavevectors."]}, "run_times": {"this_property": ["r²SCAN finite-difference Γ-point phonons with their ground state (6 atoms, 1,782 k-points, spin-polarised): 6.2 min on 16 vCPUs (Intel Xeon)."]}}